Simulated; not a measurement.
{"formula": "CoGaCr2O6", "space_group": "R3", "property": "spontaneous polarisation and its reversal", "method": {"name": "r²SCAN+U (U = 2.3 eV on Co and 1 eV on Cr), with a search for a non-polar structure from which the Berry phase could be followed, at 0 K", "program": "The DFT code, with our own scripts for that search", "known_error": "The error of these figures isn't known, since our tests against measurement counted no such run."}, "notes": ["The search went on to far references, which take a large shear, or a shift of over 1.2 Å for some atom or 0.56 Å as a root mean square.", "Of five far references that were found, DFT was given only the two that a learned potential, PET-OMat, chose after relaxing each itself. No value here is the potential's.", "References were sought only in the crystal's primitive cell. An antipolar order that needs a larger cell wasn't tried, and could lie far lower, even below the crystal.", "The remaining notes are on the crystal's structure and ground state.", "In our tests on oxides, the gap in r²SCAN with a U missed measured ones by 0.5 eV on average, and was about as often too wide as too narrow.", "r²SCAN+U can choose the wrong magnetic order, or give one to a crystal that really has none."], "caution": "Some of these results are doubtful; see the notes after them.", "values": {"spontaneous_polarisation_μC_per_cm2": null, "switching_barrier_upper_bound_meV_per_atom": null, "polar_well_depth_upper_bound_meV_per_atom": null, "ideal_switching_field_upper_bound_MV_per_cm": null}, "structure": {"cell": {"a": 4.944, "c": 13.394}, "sites": [["Co", "3a", 0, 0, 0], ["Ga", "3a", 0, 0, 0.4888], ["Cr", "3a", 0, 0, 0.1971], ["Cr", "3a", 0, 0, 0.6915], ["O", "9b", 0.0027, 0.3011, 0.0947], ["O", "9b", 0.0098, 0.6978, 0.5961]], "relaxed_in": "r²SCAN+U (U = 2.3 eV on Co and 1 eV on Cr)", "starting_structure": "a calculated one from the Alexandria database"}, "ground_state": {"method": "r²SCAN+U", "program": "dft", "energy_above_hull_meV_per_atom": 58, "magnetic_order": "ferromagnetic"}, "notes_on_the_results": {"notes": ["Those differ slightly, which adds to the error of any difference between the runs, and can by itself fail a check.", "No polarisation or barrier is given. The reference is a non-polar structure halfway to the reversed crystal, but the electrons' state and its Berry phase couldn't be followed smoothly to it. Each atom is taken straight to a nearby place of its kind in the reversed copy, so routes on which a group turns far, and most on which layers slide, aren't tried.", "Relaxed with its symmetry held, the reference has space group R-3, and came out 91.3 meV per atom above the crystal.", "With its own axes and origin, it has a = 4.977 Å and c = 14.013 Å, with Co at 3a (0, 0, 0), Ga at 3b (0, 0, 0.5), Cr at 6c (0, 0, 0.3132) and O at 18f (0.0178, 0.374, 0.2599).", "This reference did relax, but we give no depth for the polar well where a calculation on its route failed or is in doubt.", "A far one, in space group P-1, lies 318 meV per atom above the crystal. It gives no polarisation, since it came out with no gap, or one under 0.15 eV, which in a magnet may be a failing of the calculation.", "A far one, in space group C2/m, lies 390 meV per atom above the crystal. It gives no polarisation, since its moments aren't the crystal's."]}, "run_times": {"this_property": ["r²SCAN+U relaxation, 2 runs (10 atoms, 100 k-points, spin-polarised): 97 s (10 steps) and 2.7 min (14 steps) on 4 vCPUs (AMD EPYC).", "r²SCAN+U relaxation, 7 runs (10 atoms, spin-polarised): from 47 s (441 k-points, 2 steps) to 2.1 min (900 k-points, 2 steps) on 16 vCPUs (AMD EPYC), summing to 9.3 min.", "r²SCAN+U single point, 2 runs (10 atoms, spin-polarised): 90 s (990 k-points) and 95 s (432 k-points) on 16 vCPUs (AMD EPYC).", "r²SCAN+U single point with band energies, 8 runs (10 atoms, spin-polarised): from 28 s (441 k-points, bands at 39 k-points) to 2.1 min (432 k-points, bands at 164 k-points) on 16 vCPUs (AMD EPYC), summing to 9.6 min.", "r²SCAN+U single point with Berry-phase polarisation, 11 runs (10 atoms, 7×7×7 k-mesh, spin-polarised): 80 s to 4.4 min each on 4 vCPUs (AMD EPYC), summing to 38 min.", "r²SCAN+U single point with Berry-phase polarisation (10 atoms, 7×7×7 k-mesh, spin-polarised): 6.2 min on 4 vCPUs (AMD EPYC).", "The learned potential PET-OMat, screening of polarisation-switching paths (10 atoms, 5 paths): 15 s on 4 vCPUs (Intel Xeon).", "Together these used 9.1 vCPU-hours."]}}